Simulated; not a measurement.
{"material": "Fm-3m Pb(100) on Fm-3m HfN(100)", "family": "joints between two conductors", "design": {"substrate": "HfN", "film": "Pb", "fit": 1}, "method": "One abrupt interface between two stoichiometric slabs in vacuum, at 0 K, with the film strained to the substrate. Indices are on the axes of each space group's standard setting. Each crystal was relaxed beforehand in r²SCAN+rVV10 in VASP. The learned potential PET-MAD ranked its faces and endings, and with D3 chose the arrangement, and but for magnetic metals and some other magnets set the film's thinning and inner displacements and each slab's far face, which DFT holds as they are. r²SCAN+rVV10 in our DFT code (PAW, 480 eV, dipole correction) relaxed up to 6 Å on each side of the interface, and the same atoms of each slab alone, for up to three pairs of endings. The values are those of the pair with the highest work of separation less the cost of its two cuts, which is the potential's less what the bare slabs gain in DFT.", "check_against_measurements": {"summary": "The works were compared with published values for 30 pairs. The 6 pairs of solid elements, whose values rest on estimated surface energies, were 0.27 J/m² off (root mean square), but the 24 of a metal on a carbide, nitride or boride, mostly measured as liquid drops and then raised by 28% (the median by which the solid metals' calculated surface energies exceed their liquids' measured surface tensions), were 1.3 J/m² too high on average, and their differences hardly beat predicting none (1.15 against 1.26 J/m²). The work functions of 41 faces, nearly all of elements, were 0.31 eV off, and 0.11 eV too low on average. Works between other compounds, and the distance, are unchecked. About a fifth of the library was added after this comparison: most of its magnets, ordered alloys and semimetals, every crystal of over 24 atoms, and those with Pr, Nd or a noble gas.", "properties": {"work of separation": {"bar": "missed, with an error in a change of 1.18 J/m², against a bar of 0.45 and 1.44 for predicting no change", "least_change_taken_as_resolved": "1.45 J/m²"}, "contact potential": {"bar": "missed, with an error in a change of 0.41 eV, against a bar of 0.30 and 0.82 for predicting no change", "least_change_taken_as_resolved": "0.45 eV"}}}, "warnings": ["Nothing tests how far the two crystals would react in time, or whether this interface could be grown. Other faces, endings or oxygen contents can give very different values."], "substrate": {"formula": "HfN", "space_group": "Fm-3m", "lattice_lengths_A": [4.514, 4.514, 4.514], "face": "(100)", "cells_in_the_ending": 1, "outer_planes_before_relaxing": "HfN, HfN at 2.3 Å", "on_the_relaxed_bare_face": "each element's outermost atom lies at a depth of 0.0 Å for N and 0.1 Å for Hf", "bare_work_function_eV": 2.2}, "film": {"formula": "Pb", "space_group": "Fm-3m", "lattice_lengths_A": [4.963, 4.963, 4.963], "face": "(100)", "cells_in_the_ending": 1, "outer_planes_before_relaxing": "Pb, Pb at 2.5 Å", "note": "The lattice lengths are the unstrained crystal's, and the bare levels the strained film's.", "bare_work_function_eV": 3.84}, "fit": "4 cells of Pb(100) on 5 of HfN(100), with [01-1] along [01-3], in 50.9 Å² and 80 atoms; the film is strained by +1.7% and +1.7% in the plane and −3.0% along its normal", "values": {"work_of_separation_J_per_m2": 1.31, "shortest_distance_across_A": 2.69, "contact_potential_eV": 1.64}, "standard_errors": {}, "definitions": {"work_of_separation_J_per_m2": "The energy to part the interface into two relaxed slabs, with the film still strained.", "shortest_distance_across_A": "The shortest distance between an atom of the substrate and one of the film.", "contact_potential_eV": "The film's work function less the substrate's, on the bare faces that join."}, "search": ["the learned potential PET-MAD, with D3's dispersion, relaxed 32 placings, and has a work of separation of 1.17 J/m² for this one", "HfN ends, before relaxing and in one cell of its face, in HfN, HfN at 2.3 Å"], "other_endings": [], "bonding": "shortest distance across 2.69 Å (Pb–N, the film's atom first); contacts within 1.17 times their covalent radii and 0.7 Å of both atoms' shortest: Pb–Hf 9.8 per nm² at 3.13–3.33 Å", "structure": {"cell_A": [[3.192, 6.384, 0.0], [-6.384, 3.192, 0.0], [0.0, 0.0, 38.4]], "symbols": "Hf N Hf N Hf N Hf N Hf N Hf N Hf N Hf N Hf N Hf N Hf N Hf N Hf N Hf N Hf N Hf N Hf N Hf N Hf N Hf N Hf N Hf N Hf N Hf N Hf N Hf N Hf N Hf N Hf N Hf N Pb Pb Pb Pb Pb Pb Pb Pb Pb Pb Pb Pb Pb Pb Pb Pb Pb Pb Pb Pb", "substrate_atoms": 60, "positions_from_the_learned_potential_A": [[-1.59, 4.79, 7.45], [-3.19, 3.19, 7.25], [-3.19, 3.19, 9.61], [-1.59, 4.79, 9.58], [-1.6, 4.79, 11.86], [-3.19, 3.19, 11.86], [-3.19, 3.2, 14.13], [-1.59, 4.79, 14.08], [-1.6, 4.79, 16.34], [-3.19, 3.2, 16.46], [-3.18, 3.21, 18.67], [-1.57, 4.79, 18.57], [-1.59, 7.98, 7.45], [-3.19, 6.38, 7.25], [-3.19, 6.38, 9.61], [-1.59, 7.98, 9.58], [-1.6, 7.98, 11.86], [-3.19, 6.38, 11.86], [-3.19, 6.38, 14.13], [-1.6, 7.98, 14.08], [-1.6, 7.98, 16.34], [-3.19, 6.38, 16.46], [-3.2, 6.37, 18.67], [-1.6, 7.98, 18.56], [-4.78, 4.79, 7.45], [-6.38, 3.19, 7.25], [-6.38, 3.19, 9.61], [-4.78, 4.79, 9.58], [-4.79, 4.79, 11.86], [0.0, 0.0, 11.86], [-0.0, 0.0, 14.13], [-4.79, 4.79, 14.08], [-4.79, 4.78, 16.34], [3.19, 6.38, 16.46], [-0.02, 0.01, 18.67], [-4.81, 4.78, 18.57], [1.6, 4.79, 7.45], [0.01, 3.19, 7.25], [0.0, 3.19, 9.61], [1.6, 4.79, 9.58], [1.6, 4.79, 11.86], [-0.0, 3.19, 11.86], [-0.0, 3.19, 14.12], [1.6, 4.79, 14.08], [1.6, 4.79, 16.34], [0.0, 3.19, 16.43], [-0.0, 3.19, 18.63], [1.6, 4.77, 18.57], [-1.59, 1.6, 7.45], [0.01, 6.38, 7.25], [0.0, 6.38, 9.61], [-1.59, 1.6, 9.58], [-1.6, 1.6, 11.86], [-0.0, 6.38, 11.86], [0.0, 6.39, 14.13], [-1.6, 1.6, 14.08], [-1.6, 1.6, 16.34], [0.0, 6.39, 16.46], [0.02, 6.38, 18.67], [-1.6, 1.62, 18.57], [-3.16, 4.77, 31.15], [-0.77, 5.58, 28.86], [-3.16, 4.78, 26.36], [-0.88, 5.54, 23.96], [-3.17, 4.79, 21.6], [-1.56, 7.97, 31.15], [-2.37, 2.38, 28.86], [-1.57, 7.97, 26.36], [-2.34, 2.27, 23.97], [-1.58, 7.98, 21.2], [0.03, 3.18, 31.15], [-3.96, 7.17, 28.86], [0.03, 3.18, 26.36], [-4.0, 7.29, 23.97], [0.03, 3.17, 21.76], [1.63, 6.37, 31.15], [-5.56, 3.98, 28.86], [1.63, 6.37, 26.36], [-5.45, 4.02, 23.98], [1.61, 6.38, 21.6]], "relaxed_positions_A": [[-1.59, 4.79, 7.45], [-3.19, 3.19, 7.25], [-3.19, 3.19, 9.61], [-1.59, 4.79, 9.58], [-1.6, 4.79, 11.86], [-3.19, 3.19, 11.86], [-3.19, 3.19, 14.14], [-1.59, 4.79, 14.08], [-1.6, 4.79, 16.36], [-3.19, 3.19, 16.47], [-3.18, 3.21, 18.71], [-1.57, 4.79, 18.56], [-1.59, 7.98, 7.45], [-3.19, 6.38, 7.25], [-3.19, 6.38, 9.61], [-1.59, 7.98, 9.58], [-1.6, 7.98, 11.86], [-3.19, 6.38, 11.86], [-3.19, 6.38, 14.14], [-1.6, 7.98, 14.09], [-1.6, 7.98, 16.37], [-3.19, 6.38, 16.47], [-3.2, 6.37, 18.71], [-1.6, 7.98, 18.57], [-4.78, 4.79, 7.45], [-6.38, 3.19, 7.25], [-6.38, 3.19, 9.61], [-4.78, 4.79, 9.58], [-4.79, 4.79, 11.86], [0.0, 0.0, 11.86], [-0.0, -0.0, 14.14], [-4.79, 4.79, 14.08], [-4.79, 4.79, 16.36], [3.19, 6.39, 16.47], [-0.02, 0.01, 18.71], [-4.81, 4.78, 18.56], [1.6, 4.79, 7.45], [0.01, 3.19, 7.25], [0.0, 3.19, 9.61], [1.6, 4.79, 9.58], [1.6, 4.79, 11.86], [0.0, 3.19, 11.86], [-0.0, 3.19, 14.14], [1.6, 4.79, 14.08], [1.6, 4.79, 16.36], [0.0, 3.19, 16.44], [0.0, 3.19, 18.67], [1.6, 4.76, 18.56], [-1.59, 1.6, 7.45], [0.01, 6.38, 7.25], [0.0, 6.38, 9.61], [-1.59, 1.6, 9.58], [-1.6, 1.6, 11.86], [0.0, 6.38, 11.86], [0.0, 6.39, 14.14], [-1.6, 1.6, 14.08], [-1.59, 1.6, 16.36], [0.0, 6.38, 16.47], [0.02, 6.37, 18.71], [-1.6, 1.62, 18.56], [-3.17, 4.78, 31.33], [-0.78, 5.58, 29.03], [-3.17, 4.78, 26.54], [-0.8, 5.61, 24.1], [-3.17, 4.79, 21.63], [-1.57, 7.97, 31.33], [-2.38, 2.39, 29.03], [-1.57, 7.97, 26.54], [-2.4, 2.37, 24.1], [-1.59, 7.98, 21.26], [0.02, 3.18, 31.33], [-3.97, 7.18, 29.03], [0.02, 3.19, 26.54], [-3.94, 7.19, 24.1], [0.01, 3.18, 21.8], [1.62, 6.38, 31.33], [-5.57, 3.98, 29.03], [1.62, 6.38, 26.54], [-5.54, 3.95, 24.11], [1.61, 6.38, 21.63]], "largest_force_eV_per_A": 0.039}, "run_times": ["structure search with the learned potential PET-MAD and D3 (80 atoms): 111 s on 16 vCPUs (AMD EPYC).", "r²SCAN+rVV10 relaxation of a slab in our DFT code, 3 runs (20 to 80 atoms): 30 to 116 s each on 16 vCPUs (AMD EPYC, Intel Xeon).", "r²SCAN+rVV10 single point of a slab in our DFT code, 3 runs (20 to 80 atoms): 12 to 284 s each on 16 vCPUs (AMD EPYC, Intel Xeon)."]}